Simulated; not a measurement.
{"formula": "Pd3Ag2Sn", "space_group": "Cmmm", "property": "electric field gradients and quadrupole couplings", "method": {"name": "r²SCAN", "program": "our DFT code", "known_error": "In our tests on 74 crystals, 83 quadrupole couplings of various elements lay typically 10% from the measured ones, and within 25% four times in five, though small ones can be far off."}, "notes": ["The gradients are for atoms at rest. Vzz is the tensor's principal value of largest size. A coupling is the size of eQVzz/h, for the isotope's tabulated quadrupole moment Q (Stone, IAEA, INDC(NDS)-0833, 2021). A site's number counts its element's sites in the structure's order.", "Spin–orbit coupling is left out, which can move the gradients at and beside Sn. In our tests it moved some heavy elements' by next to nothing, and Bi's in Bi₂Se₃ by over half."], "caution": "Some of these results are doubtful; see the notes after them.", "values": {"sites": {"Pd1": {"Vzz_1e21_V_per_m2": -6.28, "asymmetry": 0.81, "Vzz_axis": "along b", "isotope": "105Pd", "quadrupole_coupling_size_MHz": 100, "highest_NQR_line_MHz": 27.3}, "Pd2": {"Vzz_1e21_V_per_m2": -4.69, "asymmetry": 0.43, "Vzz_axis": "along a", "isotope": "105Pd", "quadrupole_coupling_size_MHz": 74.9, "highest_NQR_line_MHz": 21.7}, "Ag": {"Vzz_1e21_V_per_m2": -2.58, "asymmetry": 0.71}, "Sn": {"Vzz_1e21_V_per_m2": 5.85, "asymmetry": 0.59}}}, "structure": {"cell": {"a": 4.268, "b": 12.469, "c": 3.724}, "sites": [["Pd", "2a", 0, 0, 0], ["Pd", "4i", 0, 0.3408, 0], ["Ag", "4j", 0, 0.1736, 0.5], ["Sn", "2c", 0.5, 0, 0.5]], "relaxed_in": "r²SCAN", "starting_structure": "a calculated one from the Alexandria database"}, "ground_state": {"method": "r²SCAN", "program": "our DFT code", "energy_above_hull_meV_per_atom": 42, "magnetic_order": "none"}, "notes_on_the_results": {"notes": ["By Löwdin's projections, Pd1's d orbitals hold 9.44 electrons, and dxy + dx²−y² − (dxz + dyz)/2 − dz² is −0.08, with z along the axis of Vzz; Pd2's d orbitals hold 9.46 electrons, and dxy + dx²−y² − (dxz + dyz)/2 − dz² is −0.07, with z along the axis of Vzz. These counts move charge from anions to cations, so they compare only between sites with like neighbours, and to about 0.03 electron. A positive imbalance makes Vzz more positive, but uneven p orbitals, which aren't counted, often outweigh it.", "The gradient at Pd1 and Pd2 is what is left of large parts that cancel. In our repeats of gradients over 0.3 × 10²¹ V/m² that passed our other checks, our DFT code's and VASP's sizes differed by over a quarter at 3 of 36 sites of Pd and 12 of 55 of Pt.", "At Ag and Sn, a coarser mesh of k-points may change the gradient by up to a quarter, or by 0.04 × 10²¹ V/m² where it is small.", "Where the asymmetry is near 1, Vzz's sign and axis say little."]}, "run_times": {"this_property": ["Our DFT code, r²SCAN single point with electric field gradients (6 atoms, 4,200 k-points): 24 s on 16 vCPUs (AMD EPYC).", "Our DFT code, r²SCAN single point with electric field gradients (6 atoms, 1,800 k-points): 35 s on 4 vCPUs (AMD EPYC).", "Our DFT code, r²SCAN single point (6 atoms, 864 k-points): 26 s on 4 vCPUs (AMD EPYC).", "Together these used 10 vCPU-minutes."]}}